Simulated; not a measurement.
{"formula": "TlSnBr2F", "space_group": "P2_1/m", "property": "Mössbauer parameters", "of": {"nucleus": "119Sn"}, "method": {"name": "r²SCAN+rVV10", "program": "dft", "known_error": "In our tests its isomer shifts missed 27 measured ones by 0.12 mm/s on average, and its splittings were typically a quarter off, and too large for tin(II)."}, "notes": ["The parameters are for atoms at rest. Velocities are for the γ ray of 23.87 keV. The splitting has the sign of eQVzz, for the excited level's tabulated quadrupole moment Q of −132 mb (Stone, IAEA, INDC(NDS)-0833, 2021).", "The isomer shift is against CaSnO₃ or SnO₂, from the density at the nucleus by a straight line that is fitted to the measured shifts of 27 sites. How well it ranks similar crystals hasn't been tested.", "Spin–orbit coupling is left out, which can move the gradients at and beside Tl and Sn. In our tests it moved some heavy elements' by next to nothing, and Bi's in Bi₂Se₃ by over half.", "The remaining notes are on the crystal's structure and ground state.", "Without spin–orbit coupling, the gap in r²SCAN+rVV10 of a halide of Tl or Pb is typically about 10% too narrow.", "With spin–orbit coupling a gap in r²SCAN+rVV10 is usually too narrow, so it needn't be nearer the real one than the gap without."], "structure": {"cell": {"a": 8.053, "b": 4.293, "c": 8.325, "beta": 108.12}, "sites": [["Tl", "2e", 0.1653, 0.25, 0.3698], ["Sn", "2e", 0.6403, 0.25, 0.1667], ["Br", "2e", 0.1343, 0.25, 0.8892], ["Br", "2e", 0.5376, 0.25, 0.6971], ["F", "2e", 0.8155, 0.25, 0.4059]], "relaxed_in": "r²SCAN+rVV10", "starting_structure": "a calculated one from the Alexandria database"}, "values": {"sites": {"Sn": {"isomer_shift_mm_per_s": 3.63, "quadrupole_splitting_mm_per_s": 1.26, "Vzz_1e21_V_per_m2": -15.1, "asymmetry": 0.18, "Vzz_axis": "towards a neighbouring F"}}}, "ground_state": {"method": "r²SCAN+rVV10", "program": "dft", "energy_above_hull_meV_per_atom": 24, "magnetic_order": "none"}, "notes_on_the_results": {"notes": ["By Löwdin's projections, Sn's valence shell holds 1.82 s and 1.45 p electrons, of which the p orbital along the axis of Vzz holds 0.49 electrons, and the two across it 0.48 each on average. These counts move charge from anions to cations, so they compare only between sites with like neighbours, and to about 0.03 electron. In our tests an imbalance of under 0.2 electron followed the gradient poorly. In a few test crystals an s electron was worth about +3.6 mm/s of shift, and a p electron −0.4."]}, "run_times": {"this_property": ["r²SCAN+rVV10 single point with electric field gradients (10 atoms, 144 k-points): 7 s on 16 vCPUs (Intel Xeon).", "r²SCAN+rVV10 single point (10 atoms, 144 k-points): 16 s on 16 vCPUs (Intel Xeon).", "Together these used 6.1 vCPU-minutes."]}}